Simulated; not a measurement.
{"formula": "RbScSe4", "space_group": "P4/nbm", "property": "relaxed structure and formation energy", "method": {"name": "r²SCAN+rVV10", "program": "dft"}, "notes": ["A learned potential took the relaxation's first steps, and DFT finished it. No distortion of lower symmetry was looked for, except any that an order of spins or orbitals brings, so the crystal may be unstable against one.", "The hull is built from a list of measured and predicted phases of these elements, in the same method. Most of those were relaxed by a learned potential and then loosely by DFT, which in a few left the potential's cell as it was.", "In our tests the cohesive energies of 22 transition metals missed by 0.4 eV per atom on average, and a compound carries its elements' errors in proportion.", "The formation energy is relative to bcc Rb, hcp Sc (ferromagnetic in r²SCAN+rVV10, unlike the real metal; the moments lower that metal by about 40 meV per Sc atom) and trigonal Se.", "Our list of phases has no other structure of this formula, so none was compared."], "caution": "Some of these results are doubtful; see the notes after them.", "structure": {"origin_choice": 2, "cell": {"a": 6.079, "c": 8.384}, "sites": [["Rb", "2a", 0.25, 0.25, 0], ["Sc", "2b", 0.25, 0.25, 0.5], ["Se", "8m", 0.1102, 0.8898, 0.3083]], "relaxed_in": "r²SCAN+rVV10", "before_relaxation": {"source": "a calculated one, made by putting other elements into a structure from the Materials Project or the Crystallography Open Database and relaxing it with the learned potential PET-OMat", "space_group": "P4/nbm", "origin_choice": 2, "cell": {"a": 6.126, "c": 8.6}, "sites": [["Rb", "2a", 0.25, 0.25, 0], ["Sc", "2b", 0.25, 0.25, 0.5], ["Se", "8m", 0.1092, 0.8908, 0.3114]]}}, "values": {"formation_energy_eV_per_atom": -1.232, "energy_above_hull_meV_per_atom": 19, "cohesive_energy_eV_per_atom": 3.87, "band_gap_eV": 0.46, "gap_is_direct": false, "least_direct_gap_eV": 1.05, "density_g_per_cm3": 4.78, "volume_Å3_per_atom": 25.82, "magnetic_order": "none", "dimensions_of_bonding": 3, "is_polar": false, "nearest_neighbours_Å": {"Se–Se": 2.4, "Sc–Se": 2.85, "Rb–Se": 3.49}, "neighbours": {"Rb": "8 Se at 3.49 Å", "Sc": "8 Se at 2.85 Å [ScSe₈ square antiprism]", "Se": "1 Se at 2.40 Å, 2 Sc at 2.85 Å and 2 Rb at 3.49 Å"}, "lowest_mixture_of_other_formulas": [{"formula": "RbSc3Se5", "space_group": "C2/m", "share_of_atoms": 0.5, "formation_energy_eV_per_atom": -1.951, "structure_is_by_analogy": true}, {"formula": "Rb2Se5", "space_group": "P2_12_12_1", "share_of_atoms": 0.389, "formation_energy_eV_per_atom": -0.71, "structure_is_from": "the Materials Project"}, {"formula": "Se", "share_of_atoms": 0.111}], "energy_above_that_mixture_meV_per_atom": 19}, "notes_on_the_results": {"notes": ["With a gap as narrow as this crystal's, r²SCAN+rVV10 can put the wrong valley lowest, as it does in Ge.", "Through its 8 Se, Sc shares edges with 4 Sc. That count leaves out Rb.", "No moments survive from a start with parallel spins.", "The band gap is indirect, from Γ to a point near k = (0.29, 0.29, 0). The least direct gap lies at Γ. Here k is in the reciprocal axes of the conventional cell.", "In r²SCAN+rVV10, a gap as narrow as this crystal's is often half the real one, or less."], "on_the_method": {"known_error": "On compounds with a large volume per atom in our tests, it missed measured formation enthalpies by 0.06 eV per atom and volumes by 1.7% on average. Its competing phases and elements may have used any of our builds. Put on one zero, their energies agreed within 0.13 meV per atom in nine of ten, but about one magnetic run in fifty ended in another state."}}, "run_times": {"relaxation_and_ground_state": ["r²SCAN+rVV10 single point, 3 runs (12 atoms): from 7 s (108 k-points) to 12 s (256 k-points) on 4 vCPUs (AMD EPYC), summing to 29 s.", "r²SCAN+rVV10 relaxation (12 atoms, 64 k-points, 4 steps): 8 s on 16 vCPUs (Intel Xeon).", "r²SCAN+rVV10 single point with band energies (12 atoms, 72 k-points, bands at 67 k-points): 11 s on 16 vCPUs (Intel Xeon).", "r²SCAN+rVV10 single point with band energies (12 atoms, 72 k-points, bands at 10 k-points): 20 s on 4 vCPUs (Intel Xeon).", "Together these used 8.3 vCPU-minutes."]}}